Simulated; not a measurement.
{"fragment": "RuOF", "formula": "RuOF", "covered_by": "N*, 6 in the cell, or 5.9 a nm²", "face": "Ru(0001)", "about": "Part of a network of reactions for the thermal atomic layer deposition of Ru on itself. The slab was cut from the crystal at rev-vdW-DF2's lattice (a = 2.711, c = 4.276 Å), and is 6.4 Å thick, with its lowest 50% of atoms held. In rev-vdW-DF2's tests of this slab with Cl, CO and an adatom, a finer k-mesh than the energies' moved an energy of adsorption by up to 0.01 eV (0.5%), a wider cell (where the site was the same) by 0.01 eV (0.6%), and more held layers by 0.07 eV (3.3%), where the percentages are of those energies' mean size.", "method": "Plane-wave PAW DFT in our DFT code. rev-vdW-DF2 made the structures and vibrations, from starts that learned potentials proposed, and r²SCAN+rVV10, optB88-vdW and RPBE are single points on those structures. optB88-vdW is close kin to rev-vdW-DF2, so their agreement shows little. RPBE has no dispersion, so it binds large fragments too weakly, to the slab and to each other. A star marks what is adsorbed. Energies are electronic, with no zero-point energy unless they say so. PET-MAD ran with D3 dispersion. The slab is Ru64, with its lowest 32 atoms held, in a cell of 1.02 nm² by 22.5 Å, with a dipole correction. Its k-mesh is 2×2 shifted for structures and 3×3 shifted for energies, which are extrapolated from a Gaussian smearing of 0.2 eV. Each energy had a search for lower electronic states. rev-vdW-DF2's also tested for a magnet, and the other methods have spin only where it found one. In a bond or a structure the slab's atoms are marked (s) and the layer's (l), and z is from the slab's highest atom under the layer alone. Atoms count as bonded within 1.22 times the sum of their covalent radii plus 0.1 Å, and hollows of different stacking aren't told apart. Wavenumbers are with the slab held still, so by the reduced mass the stretch of a bond to one of its atoms is too low, by up to about half where that atom is much the lighter. The layer is held still too, so the stretch of a heavy atom's bond to one of its light atoms can be several times too low. The layer's copies are spectators, and whatever the equation names is added to them. Every structure has that same count, which stay whole on the slab but are arranged anew, and its energy is taken against the layer alone, as its own search arranged it, which needn't be the lowest way. What is added can squeeze the spectators into the rest of a small cell, which can cost more than on a wide face at this coverage. Only a metal atom that is added, bare or in a complex, may bond to spectators, and not if one of its ligands is their like. Any other bond to one counts as another species, and so as another step. Whether such a layer would form, or last at a process's temperature, isn't tested here.", "the_layer_alone_in_rev-vdW-DF2": {"copies_by_their_bonds": {"N to 3 Ru": 6}}, "known_errors": ["Against 9 binding energies of H, O and small molecules on Ru, Rh and Ir, derived from measurements, the mean absolute error was 0.33 eV (29% of the mean size) in rev-vdW-DF2, 0.49 (43%) in r²SCAN+rVV10, 0.33 (29%) in optB88-vdW and 0.29 (25%) in RPBE. In rev-vdW-DF2, all of them were too strong. RPBE's error is mostly that of NH₃ and two alkanes, which it binds too weakly or not at all. In rev-vdW-DF2, 7 differences between them of over 0.2 eV (0.61 on average) were 25% off, and 100% had the right sign. So rev-vdW-DF2 missed our pass mark (0.2 eV and 25%, with differences under 50% off and 85% right in sign). Trends between faces are barely tested. No measured case had a halogen, a precursor or a large ligand, or was on Mo or a compound.", "In all 26 whole reactions that were checked against tabulated enthalpies (of metal halides, carbonyls and RuO₄), all four methods put the way from the gaseous precursor to the film too far uphill, by a mean 1.6 to 1.9 eV a molecule (47% to 57% of the mean size). Their spread doesn't show this error, and how it's shared among the steps is unknown.", "That check is of clean faces. Among spectators only two values were checked, water's binding among O on Ru and CO's barrier to burning among O on Rh (with 0.44 of a layer, against the measured 0.5), and the mean absolute error was 0.18 eV (20% of the mean size) in rev-vdW-DF2, 0.33 (37%) in r²SCAN+rVV10, 0.18 (21%) in optB88-vdW and 0.27 (30%) in RPBE. These are too few for a pass.", "A lower arrangement may exist. A fragment that is no step's reactant has seldom had such a start.", "Of 161 random states and tops on covered faces, a search twice as long from another seed found one lower by over 0.1 eV for 29 (18%), by 1.12 eV at most, and only a higher one for 25. It found one for 1 of the 2 that had none.", "In 14 random cases with no spin in the narrower cells, VASP's r²SCAN+rVV10 gave the saddles' heights over their two ends within 0.008 eV of this program's on average (1.0% of their mean size), and 0.04 eV at worst."], "search": "The learned potential PET-MAD relaxed 56 starts, and then 32 changes to the lowest. Another learned potential relaxed the lowest again. DFT relaxed 5 of the proposed structures.", "reaction": "RuOF(g) → RuOF*", "its_energy_eV": {"covered": {"rev-vdW-DF2": -3.93, "r²SCAN+rVV10": -4.29, "optB88-vdW": -3.87, "RPBE": -2.87, "range": "1.42 eV, 38% of their mean size (0.42 eV without RPBE)", "signs": "agree"}, "clean": {"rev-vdW-DF2": -4.97, "r²SCAN+rVV10": -5.29, "optB88-vdW": -4.9, "RPBE": -3.94}}, "rise_from_the_clean_face_eV": {"rev-vdW-DF2": 1.04, "r²SCAN+rVV10": 1.0, "optB88-vdW": 1.03, "RPBE": 1.07, "range": "0.07 eV, 7% of their mean size (0.04 eV without RPBE)", "signs": "agree"}, "in_rev-vdW-DF2": {"bonded": "Ru to 3 Ru; O to 1 Ru", "bonded_on_the_clean_face": "Ru to 3 Ru; O to 1 Ru", "bonds_to_the_slab_Å": {"Ru1–Ru(s)": [2.44, 2.56, 2.77], "O3–Ru(s)": [2.0]}, "own_bonds_Å": {"Ru1–F2": 1.85, "Ru1–O3": 1.78}, "bader_charge_e": -0.36, "bader_charges_e": {"Ru1": 0.94, "F2": -0.55, "O3": -0.74}, "work_function_eV": {"the_layer_alone": 5.84, "with_it": 6.05}, "moment_of_the_cell_μB": 0.69, "wavenumbers_cm-1": "62 78 108 116 155 189 385 619 706", "to_the_nearest_spectators_Å": ["O3–N(l) 3.24", "O3–N(l) 3.31", "Ru1–N(l) 3.39"], "structure_Å": "Ru1 0.00 0.00 1.98; F2 1.22 -0.58 3.25; O3 -1.63 0.73 1.91; Ru(s) -0.34 -1.57 -0.02; Ru(s) -1.70 0.74 -0.08; Ru(s) 1.00 0.72 -0.13; N(l) -4.29 -0.90 1.05; N(l) -1.80 3.90 0.99; N(l) -0.34 -3.23 1.00"}, "notes": ["Each method takes the free molecule at its own lowest spin, with 1 unpaired electron in rev-vdW-DF2, but 3 in r²SCAN+rVV10. On the surface they all began from rev-vdW-DF2's spin, so one that favours another may bind it too weakly, by up to several tenths of an eV."], "run_times": ["a search for a fragment's layers with the learned potential PET-MAD (84 atoms): 798 s on 16 vCPUs (AMD EPYC).", "anneals by molecular dynamics, and relaxations with a learned potential, and not DFT (70 atoms): 89 s on one shared H100.", "relaxations with a learned potential, and not DFT, 2 runs (70 to 73 atoms): 1 to 2 s each on one shared H100.", "rev-vdW-DF2 relaxation of a slab in our DFT code, 9 runs (70 to 73 atoms): 25 to 304 s each on 16 vCPUs (AMD EPYC, Intel Xeon).", "rev-vdW-DF2 single point on a slab in our DFT code, with a search for lower electronic states, 3 runs (70 to 73 atoms): 19 to 312 s each on 16 vCPUs (AMD EPYC).", "a search for a fragment's poses with the learned potential PET-MAD (67 atoms): 447 s on 16 vCPUs (AMD EPYC).", "a search for a fragment's poses among spectators with the learned potential PET-MAD (73 atoms): 139 s on 16 vCPUs (AMD EPYC).", "r²SCAN+rVV10 single point on a slab in our DFT code, with a search for lower electronic states, 2 runs (70 to 73 atoms): 133 to 1,022 s each on 16 vCPUs (AMD EPYC, Intel Xeon).", "optB88-vdW single point on a slab in our DFT code, with a search for lower electronic states, 2 runs (70 to 73 atoms): 35 to 207 s each on 16 vCPUs (AMD EPYC).", "RPBE single point on a slab in our DFT code, with a search for lower electronic states, 2 runs (70 to 73 atoms): 33 to 187 s each on 16 vCPUs (AMD EPYC).", "rev-vdW-DF2 force constants of an adsorbate by finite differences in our DFT code (73 atoms): 1,739 s on 16 vCPUs (Intel Xeon)."]}